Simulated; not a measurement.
{"formula": "Cs3RhH6", "space_group": "Fm-3m", "property": "band gap", "method": {"name": "HSE06, without phonons or spin–orbit coupling, but for the values that name the coupling", "program": "dft", "known_error": "In our tests on 13 compounds of Ru, Rh or Os without moments, to which it gave under 2.3 eV, HSE06's gap was always wider than the measured one, by 0.35 eV on average."}, "notes": ["If this gap lies between the filled and the empty d levels of Rh, excitations within that shell can absorb light far below it.", "The change that spin–orbit coupling makes to the gap is from HSE06 made self-consistent with it."], "structure": {"cell": {"a": 9.112}, "sites": [["Cs", "4a", 0, 0, 0], ["Cs", "8c", 0.25, 0.25, 0.25], ["Rh", "4b", 0.5, 0.5, 0.5], ["H", "24e", 0.3168, 0, 0]], "relaxed_in": "r²SCAN", "starting_structure": "a calculated one from the Alexandria database"}, "values": {"band_gap_eV": 4.29, "gap_type": "direct", "valence_top_at": "Γ", "conduction_bottom_at": "Γ", "least_direct_gap_eV": 4.29, "band_gap_with_spin_orbit_eV": 4.16, "least_direct_gap_with_spin_orbit_eV": 4.16}, "ground_state": {"method": "r²SCAN", "program": "dft", "energy_above_hull_meV_per_atom": 0, "band_gap_eV": 3.12, "magnetic_order": "none"}, "run_times": {"this_property": ["HSE06 single point with band energies (10 atoms, 3×3×3 k-mesh, bands at 4 k-points): 6 s on 16 vCPUs (AMD EPYC).", "r²SCAN+SOC single point with band energies (10 atoms, 3×3×3 k-mesh, with a search for the band edges over many further k-points): 5 s on 16 vCPUs (AMD EPYC).", "HSE06+SOC single point (10 atoms, 3×3×3 k-mesh): 19 s on 16 vCPUs (AMD EPYC).", "Together these used 8.0 vCPU-minutes."]}}